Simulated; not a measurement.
{"formula": "Ni1.5Fe1.5Ge", "space_group": "Pm-3m", "property": "random alloy", "of": {"alloy": "(Ni1-xFex)3Ge", "x": 0.5}, "method": {"name": "r²SCAN on a special quasirandom cell of 64 atoms, at 0 K and without the entropy of mixing", "program": "The DFT code, and icet 4.0 for the arrangement", "known_error": "We have no test on such alloys, and in our tests on eight alloys of two metals, the mixing energy missed the measured or fitted one by 17 meV per atom on average, and by 48 in Cu–Au."}, "notes": ["In our tests on metals, r²SCAN made strong magnets' moments 14% too large on average, and gave moments to many that have no magnetic order, which can also shift a mixing energy.", "The distances are means over each shared site's 12 nearest atoms.", "The formation energy is relative to ferromagnetic bcc Fe, ferromagnetic fcc Ni and diamond Ge.", "r²SCAN puts the magnetic metals Cr, Fe and Co too low in energy beside many of their compounds, so one that has been made can seem unstable, most of all where that element is among its competing phases. In our tests, the formation energies of CoSb, Co₂P, Zr₂Co, HfCo₂, FeGe, FeSi and Cr₃Si lay about 0.1 to 0.2 eV per atom above measured ones, but those of Pt's alloys with Cr or Fe (CrPt₃, FePt, FePt₃ and Fe₃Pt) lay about as far below."], "structure": {"cell": {"a": 3.606}, "sites": [[{"Ni": 0.5, "Fe": 0.5}, "3c", 0, 0.5, 0.5], ["Ge", "1a", 0, 0, 0]], "relaxed_in": "r²SCAN", "starting_structure": "one between the relaxed Ni3Ge and Fe3Ge, both begun in the structure of Ni3Ge, which is a calculated one from the Materials Project"}, "values": {"mixing_energy_meV_per_atom": 51.9, "interaction_parameter_eV_per_shared_site": 0.277, "formation_energy_eV_per_atom": -0.108, "net_spin_moment_μB_per_atom": 1.05, "mean_sizes_of_spin_moments_in_atomic_spheres_μB": {"Fe": 2.74, "Ni": 0.25, "Ge": 0.07}, "density_g_per_cm3": 8.65, "volume_Å3_per_atom": 11.73, "volume_above_vegards_law_percent": 0.7, "mean_nearest_neighbour_distances_Å": {"Ni–Ni": 2.56, "Ni–Fe": 2.56, "Ni–Ge": 2.52, "Fe–Fe": 2.54, "Fe–Ge": 2.58}}, "ground_state": {"method": "r²SCAN", "program": "dft", "energy_above_hull_meV_per_atom": 69}, "notes_on_the_results": {"notes": ["Among measured and predicted phases the hull is of Ni5Ge3 (C2/c), Fe9Ge (C2/m) and Fe8Ni (I4/mmm), and lies 17 meV per atom below the end members in this structure, from which the mixing energy is taken.", "The mixing energy takes the end members on the cell's own k-points, and would be 51.8 meV per atom with them on their usual meshes. In our tests on small cells of metals, the k-points left errors of up to 4 meV per atom in the mixing energy.", "The cell's spins were started in the ferromagnetic order that was found for Fe3Ge. No other start was tried, so a lower state may exist, and a real alloy's spins may be disordered. The mixing energy is taken from each end member's own lowest state, which for Ni3Ge has no moments.", "The structure is the supercell's average, in Ni3Ge's symmetry, and the atoms lie up to 0.19 Å from its sites. A learned potential took the relaxation's first steps, and DFT finished it.", "Another structure of this formula, one from the Materials Project in space group R3m, lies 102 meV per atom above the crystal."]}, "run_times": {"this_property": ["r²SCAN single point, 24 runs: from 3 s (4 atoms, 256 k-points, spin-polarised) to 27 s (8 atoms, 968 k-points, spin-polarised) on 4 vCPUs, summing to 3.6 min.", "r²SCAN single point, 2 runs (16 atoms, spin-polarised): 8 s (256 k-points, light settings) and 12 s (500 k-points) on 16 vCPUs (AMD EPYC).", "r²SCAN single point (64 atoms, 5×5×5 k-mesh, spin-polarised): 7.7 min on 32 vCPUs (AMD EPYC).", "r²SCAN relaxation, 2 runs (4 atoms, 864 k-points, spin-polarised): 10 s (6 steps) and 27 s (5 steps) on 4 vCPUs (AMD EPYC).", "r²SCAN relaxation, 6 runs (spin-polarised): from 8 s (4 atoms, 4,394 k-points, 4 steps) to 13 min (64 atoms, 60 k-points, 5 steps) on 16 vCPUs (AMD EPYC), summing to 14 min.", "r²SCAN single point with band energies, 2 runs (4 atoms, bands at 176 k-points): 5 s (11×11×11 k-mesh) and 20 s (4,394 k-points, spin-polarised) on 4 vCPUs (AMD EPYC).", "The learned potential PET-OMat, first guess at the structure, which DFT may not use (4 atoms): 7 s on 4 vCPUs (Intel Xeon).", "The learned potential PET-OMat, relaxations of the shaken end members, with the choice of their supercell (64 atoms): 15 s on 4 vCPUs (Intel Xeon).", "icet and the learned potential PET-OMat, search for a special quasirandom structure, and its relaxation to start DFT from (64 atoms): 20 s on 4 vCPUs (Intel Xeon).", "Together these used 8.2 vCPU-hours.", "Its runs, timed or not, include those on its pure end members."]}}